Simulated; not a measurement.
{"material": "amorphous Si₇₃Al₂₇ oxynitride with 73% N", "nominal_atomic_percent": {"Al": 11.41, "N": 42.15, "O": 15.59, "Si": 30.85}, "how_its_cells_were_made": "The learned potential PET-MAD-S 1.6 cooled 6 melts of about 98 atoms (starting temperature 3900 to 4200 K) at 85 to 93 K/ps, with its pressure corrected to DFT's, to 45% of their starting temperature, and then to 300 K in a few ps. VASP, in r²SCAN+rVV10 without spin, then relaxed each glass's atoms and volume at 0 K. Springs kept the hot anions from pairing. So fast a quench leaves more disorder than a real glass has, and the composition may really crystallise or unmix.", "cell": "Number 5 of 6. One cell's values scatter about the glass's.", "atoms_in_the_cell": {"Al": 11, "N": 41, "O": 15, "Si": 30}, "structure": {"method": "A learned potential's quench, last relaxed in r²SCAN+rVV10 by our DFT code.", "cubic_cell_side_angstrom": 10.273, "positions_angstrom": {"Al": [[6.91, 9.08, 2.16], [3.44, 9.65, 0.29], [4.6, 6.68, 0.6], [8.66, 5.34, 4.61], [0.68, 5.44, 7.92], [6.78, 7.8, 5.75], [3.85, 8.29, 5.18], [7.49, 1.41, 2.25], [9.2, 2.42, 5.6], [3.06, 0.51, 6.36], [4.05, 3.12, 9.42]], "N": [[6.69, 4.38, 8.3], [5.53, 4.05, 5.61], [8.22, 3.9, 5.63], [1.5, 4.7, 3.53], [0.7, 1.66, 9.97], [8.41, 8.1, 1.76], [5.95, 7.37, 1.68], [9.54, 10.16, 8.85], [0.18, 7.94, 0.12], [3.77, 7.97, 7.08], [0.68, 3.06, 5.69], [6.88, 3.17, 2.05], [9.48, 0.97, 4.52], [7.9, 7.59, 9.35], [9.29, 1.4, 1.91], [7.83, 5.3, 0.63], [0.61, 9.4, 2.86], [1.6, 1.96, 3.14], [2.97, 9.87, 4.81], [6.93, 0.93, 8.44], [5.23, 6.97, 9.17], [2.07, 9.44, 9.39], [9.7, 7.62, 7.58], [4.89, 9.69, 9.43], [2.88, 2.85, 0.48], [1.41, 3.77, 8.38], [4.33, 2.89, 2.66], [8.45, 2.64, 9.8], [7.04, 0.08, 3.41], [1.71, 1.06, 7.48], [3.27, 3.4, 5.13], [4.89, 4.7, 0.18], [7.33, 6.28, 6.59], [8.29, 8.68, 5.3], [5.43, 7.67, 4.53], [9.22, 5.19, 8.47], [0.33, 3.89, 0.82], [10.01, 6.51, 4.99], [0.54, 6.59, 2.35], [7.28, 5.74, 3.44], [4.08, 5.16, 7.65]], "O": [[2.29, 7.49, 4.23], [6.25, 8.89, 7.19], [2.02, 6.58, 8.91], [9.23, 4.38, 2.95], [9.46, 2.08, 7.41], [6.8, 0.24, 0.92], [4.77, 0.55, 6.57], [3.12, 7.77, 0.69], [5.34, 2.13, 0.03], [1.79, 5.96, 6.58], [0.67, 8.97, 5.63], [4.13, 2.65, 7.77], [7.38, 0.85, 5.94], [3.41, 0.45, 1.61], [4.66, 5.36, 3.27]], "Si": [[1.46, 3.2, 9.98], [0.4, 4.87, 2.19], [4.14, 3.77, 6.59], [8.11, 4.3, 9.4], [8.59, 1.34, 8.63], [1.12, 6.31, 4.0], [6.28, 0.34, 6.99], [7.73, 4.62, 2.23], [1.0, 0.37, 8.9], [3.02, 6.49, 7.47], [5.36, 5.32, 8.81], [9.73, 2.35, 0.63], [7.59, 7.02, 0.7], [2.97, 1.97, 2.01], [6.96, 4.55, 6.48], [0.91, 2.55, 7.26], [1.58, 9.1, 4.29], [9.72, 7.96, 5.87], [10.11, 8.08, 1.84], [9.37, 8.48, 9.11], [8.36, 6.57, 7.95], [0.14, 0.88, 3.08], [1.78, 7.88, 9.92], [4.59, 3.89, 4.1], [5.35, 3.34, 1.32], [1.72, 3.23, 4.41], [5.81, 6.56, 3.32], [5.99, 0.63, 9.83], [5.0, 8.39, 8.25], [8.1, 10.25, 4.69]]}}, "density": {"method": "The volume that VASP's r²SCAN+rVV10 gave after the learned potential's quench.", "known_error": "It was 4% from the measured density (root mean square) in 45 oxide glasses and dense films.", "g_per_cm3": 2.99}, "thermal_conductivity": {"method": "Calculated by the harmonic theory of Allen and Feldman, in r²SCAN+rVV10 without spin, by our plane-wave PAW DFT code. That relaxed the cell's atoms again at its volume, to 0.003 eV/Å, and found its force constants by perturbation theory, at 500 eV and Γ. They were interpolated to 4×4×4 wavevectors, with the long-ranged forces of the Born charges. A mode's diffusivity sums its couplings to the others by the heat flux, and we gave that sum's delta function a Gaussian's standard deviation of 1.8 meV, which is four spacings of the lower half of the modes. The modes have Bose–Einstein statistics, and the structure is frozen at every temperature. Anharmonicity, the long free paths of sound waves, any electrons' heat and a film's interfaces are left out.", "known_error": "It usually reads low, and it failed its check on films. For about 55 bulk oxide glasses at room temperature, it gave a median 0.8 of the measured value, and 0.65 to 1.1 for eight in ten. About a quarter of those were measured as diffusivities, which we multiplied by our own heat capacities. For 19 oxide and nitride films the median was 0.8 too, but that range was 0.5 to 1.6, and it predicted the changes between one laboratory's films no better than assuming none. In–Zn and In–Ga–Zn oxides read 0.45 to 0.75, and no oxide of Hf or Zr could be checked. Other temperatures are nearly unchecked, and the cold values can be much lower still, as Si₃N₄'s was at 100 K.", "cautions": ["Some of these results are doubtful; see the notes after them."], "at_300_k_w_per_m_k": 1.36, "along_x_y_and_z_at_300_k_w_per_m_k": [1.35, 1.35, 1.39], "by_temperature_w_per_m_k": {"100 K": 0.49, "150 K": 0.802, "200 K": 1.04, "250 K": 1.23, "300 K": 1.36, "400 K": 1.55, "500 K": 1.66, "600 K": 1.73}, "notes_on_the_results": {"cautions": ["In this cell, halving or doubling the Gaussian changes the value at 100 K by 13%."]}}, "dielectric_response": {"method": "Perturbation theory in r²SCAN+rVV10 by our DFT code, on a shifted 2×2×2 mesh, with the ions' part from the harmonic modes at Γ. One soft mode can dominate that part in a cell.", "known_error": "These weren't themselves checked against measurements. In 356 oxide cells both constants were a median 2% above those of a method in VASP, whose static constant erred by about 25% against measured oxides. That one was 1.6 to 1.8 times too high for five of nine films with much La or Zr, and only 0.4 to 0.6 of the four highest measured constants, those of Nb₂O₅, SrTa₂O₆, LaLuO₃ and a bismuth borate.", "electronic_dielectric_constant": 3.7, "static_dielectric_constant": 8.73, "mean_born_charges_e": {"Al": 2.81, "N": -2.37, "O": -2.03, "Si": 3.22}}, "run_times": ["r²SCAN+rVV10 relaxation, perturbation theory with a field and Allen–Feldman sums in our DFT code (97 atoms): 351 s on 16 vCPUs (AMD EPYC)."]}